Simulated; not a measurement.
{"formula": "CoHC5O4", "space_group": "C2/m", "property": "phonon spectrum", "method": {"name": "harmonic phonons by finite displacements in r²SCAN", "program": "Our DFT code for the forces and phonopy 4.13 for the interpolation, with our own scripts for the force constants and sums", "known_error": "In our tests of r²SCAN, 11 of 136 crystals with a measured structure had an imaginary mode, and in 7 crystals whose lowest mode was at 20i to 73i cm⁻¹, VASP's lay within 9 cm⁻¹ of it."}, "notes": ["The force constants are from frozen waves at 6 distinct wavevectors, on a superlattice that is at least 9 Å across.", "The LO–TO splitting is from Born charges and ε∞ found by perturbation theory in our DFT code with PBEsol+U, on the crystal as relaxed in PBEsol+U, with a U of 3.32 eV on Co, so the longitudinal modes and the highest frequency are less sure than the rest.", "The zone's boundary is listed only where a wave doubles the cell.", "The dispersion's lines are in the reciprocal axes of the conventional cell, and run from Γ up to the wave that doubles the primitive cell. A point with * is interpolated, which is least sure for the lowest branches, and can make a real mode imaginary. At ζ = 0 the longitudinal modes have their shift for that direction. On a superlattice under 10 Å across, a low mode with * can be off by half or more, as one was in our test of HfVGe. A mode with * that lies below the lowest calculated one may be the interpolation's own error.", "A negative frequency is an imaginary one.", "Wavevectors q are in the reciprocal axes of the conventional cell. After ≡ comes the shortest equivalent one.", "The remaining notes are on the crystal's structure and ground state.", "r²SCAN can choose the wrong magnetic order, or give one to a crystal that really has none."], "caution": "Some of these results are doubtful; see the notes after them.", "structure": {"cell": {"a": 6.102, "b": 17.341, "c": 4.578, "beta": 115.74}, "sites": [["Co", "4g", 0, 0.2091, 0], ["H", "4i", 0.1867, 0, 0.4387], ["C", "4i", 0.3257, 0, 0.686], ["C", "8j", 0.0902, 0.4295, 0.1606], ["C", "8j", 0.212, 0.3592, 0.3518], ["O", "8j", 0.206, 0.1353, 0.3463], ["O", "8j", 0.2405, 0.2993, 0.2092]], "relaxed_in": "r²SCAN", "starting_structure": "a measured one from the Crystallography Open Database"}, "values": {"has_imaginary_modes": true, "most_imaginary_frequency_cm-1": -117, "most_imaginary_at": "q = (1, 0, 0) ≡ (0, 1, 0)", "highest_frequency_cm-1": 3219, "optical_frequencies_at_gamma_cm-1": [-80, 65, 115, 123, 171, 174, 181, 196, 202, 204, 205, 219, 248, 252, 264, 268, 283, 290, 336, 336, 366, 369, 396, 415, 452, 475, 526, 550, 623, 644, 684, 689, 713, 727, 765, 795, 814, 827, 836, 842, 862, 964, 965, 1016, 1152, 1178, 1198, 1275, 1305, 1348, 1366, 1369, 1392, 1431, 1500, 1520, 1529, 1539, 1552, 1587, 1619, 3213, 3219], "frequencies_at_zone_boundary_cm-1": {"q = (1, 0, 0) ≡ (0, 1, 0)": [-117, -27, 26, 83, 96, 150, 154, 170, 172, 186, 187, 197, 204, 218, 220, 221, 230, 234, 241, 296, 311, 325, 349, 386, 397, 401, 403, 449, 472, 528, 559, 618, 646, 681, 688, 715, 717, 765, 808, 814, 819, 836, 842, 872, 964, 966, 1011, 1156, 1179, 1196, 1274, 1317, 1344, 1369, 1402, 1423, 1429, 1503, 1529, 1531, 1543, 1544, 1592, 1619, 3213, 3219], "q = (1, 0, 1/2) ≡ (0, 1, 1/2)": [-114, 75, 96, 108, 129, 130, 156, 170, 170, 175, 191, 192, 208, 208, 226, 240, 245, 250, 266, 286, 293, 336, 354, 365, 376, 398, 417, 457, 470, 518, 555, 630, 636, 678, 686, 702, 730, 777, 805, 817, 823, 830, 831, 864, 954, 975, 1008, 1156, 1176, 1193, 1280, 1319, 1362, 1365, 1369, 1397, 1398, 1504, 1522, 1547, 1560, 1596, 1619, 1638, 3216, 3217], "q = (0, 0, 1/2)": [-112, 75, 102, 138, 145, 147, 150, 167, 171, 171, 176, 195, 210, 212, 219, 225, 230, 232, 272, 278, 319, 332, 366, 378, 382, 386, 406, 453, 466, 530, 563, 616, 635, 677, 685, 702, 725, 781, 812, 821, 823, 830, 831, 859, 954, 975, 1014, 1152, 1175, 1198, 1279, 1313, 1347, 1362, 1369, 1402, 1415, 1503, 1534, 1547, 1565, 1567, 1621, 1649, 3216, 3217], "q = (1/2, 1/2, 0)": [-78, 18, 92, 106, 112, 132, 133, 147, 159, 162, 179, 193, 202, 203, 212, 215, 248, 266, 277, 292, 295, 350, 361, 375, 390, 392, 402, 462, 472, 524, 555, 625, 633, 678, 691, 703, 733, 774, 817, 821, 825, 828, 833, 865, 952, 978, 1014, 1156, 1175, 1195, 1281, 1310, 1359, 1361, 1369, 1407, 1417, 1501, 1520, 1532, 1538, 1556, 1588, 1620, 3215, 3217], "q = (1/2, 1/2, 1/2)": [14, 72, 87, 122, 133, 137, 147, 165, 180, 186, 198, 206, 210, 216, 221, 225, 227, 265, 265, 281, 293, 335, 348, 363, 377, 389, 410, 452, 459, 520, 556, 626, 642, 676, 690, 713, 727, 771, 804, 815, 821, 834, 838, 859, 961, 970, 1014, 1154, 1176, 1195, 1277, 1316, 1358, 1364, 1369, 1396, 1411, 1503, 1531, 1543, 1574, 1597, 1606, 1632, 3214, 3219]}, "dispersion_cm-1": {"(ζ, 0, 0)": {"ζ = 0": [-80, 0, 0, 0, 65, 115, 124, 171, 174, 181, 196, 202, 205, 211, 219, 248, 252, 264, 268, 290, 311, 335, 336, 366, 370, 396, 415, 455, 475, 526, 550, 628, 644, 684, 689, 713, 727, 769, 801, 814, 827, 836, 842, 862, 964, 965, 1016, 1153, 1178, 1198, 1275, 1310, 1348, 1366, 1369, 1401, 1431, 1500, 1520, 1529, 1549, 1552, 1587, 1619, 3213, 3219], "ζ = 1/2*": [-80, 19, 96, 107, 116, 134, 138, 138, 143, 166, 183, 192, 200, 211, 211, 217, 243, 270, 277, 284, 301, 352, 366, 369, 380, 401, 402, 465, 469, 524, 554, 625, 633, 679, 691, 703, 733, 774, 815, 823, 826, 827, 833, 864, 952, 978, 1014, 1156, 1175, 1196, 1281, 1313, 1344, 1369, 1377, 1400, 1420, 1501, 1520, 1530, 1541, 1554, 1588, 1620, 3215, 3217], "ζ = 1": [-117, -27, 26, 83, 96, 150, 154, 170, 172, 186, 187, 197, 204, 218, 220, 221, 230, 234, 241, 296, 311, 325, 349, 386, 397, 401, 403, 449, 472, 528, 559, 618, 646, 681, 688, 715, 717, 765, 808, 814, 819, 836, 842, 872, 964, 966, 1011, 1156, 1179, 1196, 1274, 1317, 1344, 1369, 1402, 1423, 1429, 1503, 1529, 1531, 1543, 1544, 1592, 1619, 3213, 3219]}, "(0, ζ, 0)": {"ζ = 0": [-80, 0, 0, 0, 65, 115, 123, 171, 174, 181, 196, 202, 204, 205, 220, 248, 252, 268, 280, 283, 290, 335, 336, 369, 375, 396, 415, 452, 478, 526, 555, 623, 646, 684, 689, 713, 727, 765, 795, 814, 827, 836, 843, 863, 964, 965, 1016, 1152, 1178, 1198, 1275, 1305, 1366, 1369, 1392, 1425, 1431, 1504, 1520, 1529, 1539, 1560, 1587, 1619, 3213, 3219], "ζ = 1/2*": [-106, 17, 39, 75, 93, 100, 144, 164, 169, 186, 197, 201, 203, 205, 220, 240, 245, 251, 258, 281, 314, 329, 342, 376, 382, 399, 413, 450, 475, 527, 557, 621, 646, 683, 689, 714, 721, 765, 802, 814, 823, 836, 843, 868, 964, 965, 1013, 1154, 1179, 1197, 1275, 1310, 1355, 1369, 1398, 1424, 1430, 1503, 1523, 1533, 1537, 1554, 1589, 1619, 3213, 3219], "ζ = 1": [-117, -27, 26, 83, 96, 150, 154, 170, 172, 186, 187, 197, 204, 218, 220, 221, 230, 234, 241, 296, 311, 325, 349, 386, 397, 401, 403, 449, 472, 528, 559, 618, 646, 681, 688, 715, 717, 765, 808, 814, 819, 836, 842, 872, 964, 966, 1011, 1156, 1179, 1196, 1274, 1317, 1344, 1369, 1402, 1423, 1429, 1503, 1529, 1531, 1543, 1544, 1592, 1619, 3213, 3219]}, "(0, 0, ζ)": {"ζ = 0": [-80, 0, 0, 0, 115, 118, 133, 171, 174, 181, 196, 202, 205, 206, 219, 248, 252, 264, 271, 289, 290, 335, 336, 366, 369, 396, 415, 453, 475, 526, 550, 629, 644, 684, 689, 713, 727, 765, 799, 814, 827, 836, 842, 862, 965, 965, 1016, 1152, 1178, 1198, 1275, 1306, 1348, 1366, 1369, 1395, 1431, 1500, 1520, 1529, 1552, 1587, 1619, 1620, 3213, 3219], "ζ = 1/4*": [-136, 54, 116, 122, 135, 137, 143, 165, 166, 177, 192, 198, 199, 210, 221, 228, 249, 264, 264, 288, 294, 340, 344, 368, 370, 398, 407, 461, 461, 528, 555, 624, 637, 678, 690, 707, 728, 772, 812, 820, 820, 830, 838, 861, 958, 972, 1015, 1152, 1175, 1198, 1279, 1309, 1347, 1365, 1369, 1397, 1424, 1500, 1531, 1544, 1548, 1576, 1622, 1635, 3214, 3218], "ζ = 7/24*": [-136, 60, 126, 127, 134, 143, 144, 167, 169, 172, 186, 194, 201, 213, 219, 229, 243, 258, 267, 291, 294, 339, 349, 370, 371, 397, 406, 458, 462, 528, 556, 623, 636, 677, 689, 705, 727, 774, 814, 819, 821, 828, 837, 861, 957, 973, 1015, 1152, 1175, 1198, 1279, 1310, 1347, 1364, 1369, 1398, 1423, 1501, 1531, 1547, 1550, 1573, 1622, 1639, 3215, 3218], "ζ = 1/2": [-112, 75, 102, 138, 145, 147, 150, 167, 171, 171, 176, 195, 210, 212, 219, 225, 230, 232, 272, 278, 319, 332, 366, 378, 382, 386, 406, 453, 466, 530, 563, 616, 635, 677, 685, 702, 725, 781, 812, 821, 823, 830, 831, 859, 954, 975, 1014, 1152, 1175, 1198, 1279, 1313, 1347, 1362, 1369, 1402, 1415, 1503, 1534, 1547, 1565, 1567, 1621, 1649, 3216, 3217]}}, "density_of_states": {"bin_width_cm-1": 200, "percent_of_modes": [16, 21, 8, 11, 12, 6, 8, 10, 2, 0, 0, 0, 0, 0, 0, 0, 3], "percent_imaginary": 1.6}, "mean_frequency_cm-1": null, "zero_point_energy_meV_per_atom": null, "vibrational_entropy_J_per_K_mol_atoms": null, "isochoric_heat_capacity_J_per_K_mol_atoms": null}, "ground_state": {"method": "r²SCAN", "program": "our DFT code", "energy_above_hull_meV_per_atom": 165, "magnetic_order": "ferromagnetic", "kind_of_order_is_decided_in_this_method": false}, "notes_on_the_results": {"notes": ["There are imaginary modes at 5 of the 6 wavevectors that were calculated. The lowest calculated mode is 117i cm⁻¹ at the zone-boundary point q = (1, 0, 0) ≡ (0, 1, 0). It has 43% of its kinetic energy on Co, 36% on O and 21% on C. So the crystal would distort at 0 K, unless zero-point motion prevents it. Heat can make such a structure stable, which harmonic phonons can't show.", "The optical frequencies at Γ are without the shift of the longitudinal modes, which takes none above the highest.", "The sums over the modes don't count as values, since they need every mode to be real. With every imaginary mode, which is 1.6% of all, taken as a real one of the same size, the sums over the zone give a mean frequency of 776 cm⁻¹, a zero-point energy of 144.4 meV per atom, and at 298 K an entropy of 12.5 and a heat capacity of 12.5 J/(K·mol of atoms). The lowest gap in the spectrum runs from 418 to 449 cm⁻¹.", "The forces are those of its calculated ferromagnetic order at 0 K.", "The remaining notes are on the crystal's structure and ground state.", "The magnetic order is undecided, since the lowest states are too close to rank with confidence.", "The gap depends on the order: in r²SCAN and on the same k-points, another state, with opposed spins and no net moment, has a gap that is 0.14 eV wider.", "Without a U, the gap in r²SCAN of a compound with moments on an open d shell can be several times too narrow."]}, "run_times": {"this_property": ["Our DFT code, r²SCAN single point, 157 runs (spin-polarised): from 15 s (22 atoms, 120 k-points) to 1.7 min (44 atoms, 60 k-points) on 16 vCPUs (AMD EPYC), summing to 2.8 h.", "Our DFT code, PBEsol+U single point, 4 runs (22 atoms, spin-polarised): from 10 s (24 k-points, light settings) to 18 s (40 k-points) on 4 vCPUs, summing to 57 s.", "Our DFT code, PBEsol+U single point (22 atoms, 189 k-points, spin-polarised): 15 s on 16 vCPUs (AMD EPYC).", "Our DFT code, PBEsol+U search for the lowest filling of the orbitals, 2 runs (22 atoms, 12 k-points, spin-polarised, light settings): 8 to 60 s each on 4 vCPUs.", "Our DFT code, PBEsol+U relaxation (22 atoms, 40 k-points, spin-polarised, 7 steps): 8 s on 16 vCPUs (AMD EPYC).", "Our DFT code, PBEsol+U single point with band energies, 3 runs (22 atoms, 189 k-points, spin-polarised): from 16 s (bands at 22 k-points) to 24 s (bands at 119 k-points) on 16 vCPUs (AMD EPYC), summing to 60 s.", "Our DFT code, PBEsol+U DFPT permittivity and Born charges with their ground state (22 atoms, 90 k-points, 320-point k-mesh for the field's response in a reduced basis, spin-polarised): 6.7 min on 16 vCPUs (AMD EPYC).", "phonopy, phonon spectrum and thermal properties from given force constants (22 atoms): 13 s on 4 vCPUs (AMD EPYC).", "phonopy, phonon density of states from given force constants (22 atoms): 7 s on 4 vCPUs (AMD EPYC).", "phonopy, phonon dispersion from given force constants (22 atoms): 2 s on 4 vCPUs (AMD EPYC).", "Together these used 47 vCPU-hours."]}}